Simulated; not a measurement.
{"formula": "PdP2", "space_group": "Pa-3", "property": "electric field gradients and quadrupole couplings", "method": {"name": "r²SCAN", "program": "dft", "known_error": "In our tests on 74 crystals, 83 quadrupole couplings of various elements lay typically 10% from the measured ones, and within 25% four times in five, though small ones can be far off."}, "notes": ["The gradients are for atoms at rest. Vzz is the tensor's principal value of largest size."], "caution": "The crystal's structure or ground state is in some doubt; see the notes after the results.", "values": {"sites": {"Pd": {"Vzz_1e21_V_per_m2": null}, "P": {"Vzz_1e21_V_per_m2": 2.1, "asymmetry": 0.0, "Vzz_axis": "along ⟨111⟩ (towards a neighbouring P)"}}}, "structure": {"cell": {"a": 5.741}, "sites": [["Pd", "4a", 0, 0, 0], ["P", "8c", 0.3907, 0.3907, 0.3907]], "relaxed_in": "r²SCAN", "starting_structure": "a calculated one from the Alexandria database"}, "ground_state": {"method": "r²SCAN", "program": "dft", "energy_above_hull_meV_per_atom": 59, "magnetic_order": "none"}, "notes_on_the_results": {"notes": ["In 10²¹ V/m², Vzz comes out as −2.54 (asymmetry 0.00) at Pd. That isn't given as a value, since it's what is left of large parts that cancel, on which our codes have disagreed.", "Among the atoms of P, Vzz lies along 4 different directions.", "By Löwdin's projections, P's p orbital along the axis of Vzz holds 1.02 electrons, and the two across it 1.23 each on average. These counts move charge from anions to cations, so they compare only between sites with like neighbours, and to about 0.03 electron. In our tests such counts followed large changes of a gradient, but not always those of about 10%.", "The remaining notes are on the crystal's structure and ground state.", "The crystal lies 59 meV per atom above another structure of this formula, one from the Materials Project in space group C2/c.", "In r²SCAN, a gap as narrow as this crystal's is often half the real one, or less."]}, "run_times": {"this_property": ["r²SCAN single point with electric field gradients (12 atoms, 250 k-points): 7 s on 4 vCPUs (AMD EPYC).", "r²SCAN single point (12 atoms, 250 k-points): 10 s on 4 vCPUs (AMD EPYC).", "Together these used 68 vCPU-seconds."]}}